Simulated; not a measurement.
{"formula": "SmH2", "space_group": "Fm-3m", "property": "orbital make-up of the electronic states", "method": {"name": "r²SCAN, with Löwdin's projections of the states", "program": "our DFT code", "known_error": "In our tests on 61 crystals, our DFT code and VASP agreed within 0.05 eV on a centre and 1 point on a share nine times in ten, but another choice of orbitals often changes a share by 10 to 60% of itself, and typically moves a centre by 0.1 eV, or by 0.3 for an early metal's d and 0.7 for a metal's p."}, "notes": ["Our DFT code projects the states on free atoms' orbitals, made orthogonal by Löwdin's method, and our own script averages over energy, so counts and shares are approximate.", "A shell's centre is the mean energy of the middle 80% of its filled states, over all its element's atoms, and its marks are the means around their 10% and 90% points. Its count includes its share of the bonds, so a formally empty shell has one too.", "Energies are from the Fermi level, and states are counted down to −12 eV, or −17 for Sm 5d. A shell may have gaps between its marks, so its centre is a mean and needn't be a level. Weight in a distant band can pull a mark far out, and the centre too.", "Densities of states are of both spins, and are converged to about 5%, except beside narrow peaks and in dips. Those at the Fermi level are averaged over about 0.1 eV, so beside a steep edge they take in its tail.", "The rest of the states lies in shells that aren't named, such as most elements' outer s, or in no orbital, as between the atoms. Most metals' empty p shells aren't projected on, so their neighbours' counts and shares take in part of that weight.", "The d shell of Sm is wide enough to take in part of the neighbours' states, so its weight in the filled states and at the Fermi level can be too high.", "The remaining notes are on the crystal's structure and ground state.", "Sm is calculated as trivalent, with its 4f electrons held in the core, so their moment and levels are left out. Its PAW file is pslibrary's, regenerated with an added f projector that was set by agreement with VASP."], "values": {"filled_shells": {"Sm 5d": {"electrons_per_atom": 2.1, "centre_eV": -2.96, "lower_mark_eV": -5.5, "upper_mark_eV": -0.3}, "H 1s": {"electrons_per_atom": 1.2, "centre_eV": -4.67, "lower_mark_eV": -6.0, "upper_mark_eV": -3.7}}, "states_at_the_fermi_level_per_eV_per_atom": 0.23, "mean_states_per_eV_per_atom_in_ranges_from_the_fermi_level": {"−1.5 to 0 eV": 0.21, "−0.3 to 0 eV": 0.25, "0 to 0.3 eV": 0.23, "0 to 1.5 eV": 0.25}, "shares_at_the_fermi_level_percent": {"Sm 5d": 92, "H 1s": 1, "the rest": 7}, "states_at_the_fermi_level_per_eV_per_atom_of_its_element": {"Sm 5d": 0.65, "H 1s": 0.005}}, "structure": {"cell": {"a": 5.372}, "sites": [["Sm", "4a", 0, 0, 0], ["H", "8c", 0.25, 0.25, 0.25]], "relaxed_in": "r²SCAN", "starting_structure": "a measured one from the Crystallography Open Database"}, "ground_state": {"method": "r²SCAN", "program": "our DFT code", "energy_above_hull_meV_per_atom": 0, "magnetic_order_without_4f_moments": "none"}, "notes_on_the_results": {"notes": ["Within 1.5 eV of the Fermi level the density of states, per eV and atom and averaged over about 0.1 eV, is highest (0.52) at +1.45 eV. Within 1.5 eV of the Fermi level it is lowest (0.078) at the lower end of that range."]}, "run_times": {"this_property": ["Our DFT code, r²SCAN single point with density of states (3 atoms, 11×11×11 k-mesh, 21×21×21 k-mesh for the density of states): 2 s on 4 vCPUs (AMD EPYC)."]}}